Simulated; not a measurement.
{"material": "amorphous SiO₂/largely crystalline HfO₂ with an oxide layer of 75% Dy and 25% Sn", "family": "dipole layers between amorphous silica and largely crystalline hafnia", "design": {"dopant": "Dy", "codopant": "Sn", "share": 25}, "added_cations_1e14_per_cm2": {"Dy": 5.44, "Sn": 1.81}, "method": "Learned potentials made this structure. NEP89 quenched the two films, and PET-MAD relaxed them, and then, with every mass set to 25 u, melted the middle of the stack at 5000 K, held it at 3200 K for 4.5 ps, cooled it to 1400 K in 9 ps and then to 100 K, and relaxed it. r²SCAN in our DFT code at 500 eV (PAW, Γ point, dipole correction) then relaxed it for up to 12 steps, towards 0.12 eV/Å. Atoms tagged 0 stayed where the potentials put them, and those tagged 2 moved as one body. The undoped stacks' and crystalline oxides' values were calculated beforehand in our DFT code, with the same PAW files. A threshold shift is the vacuum step of a blank, which is the same stack with a layer of HfO₂, less this stack's. The learned potential is poor for open 4f shells, so it melted Y in place of Dy, and only the DFT relaxation tells the two apart. There Dy is trivalent, with its 4f electrons held in the core, so their levels are left out of the gap.", "check_against_measurements": "This method missed its check: for six elements, differences between mean shifts were 0.32 V off, where 0.25 was allowed and predicting no change gives 0.44. That supports a large change's direction, and not its size. The other quantities are unchecked. Measured with Dy alone, in other stacks: about −0.25 V from a 1 nm cap, of which an unknown share reached the interface (Van Elshocht et al., Journal of Vacuum Science and Technology B 27, 209, 2009). No measured shift was compared for Sn.", "limits": "There is no silicon channel, gate metal or fixed charge, and the layer was put at the interface by hand. The potentials have no explicit long-range electrostatics. PET-MAD's energies favour large dipoles more than r²SCAN's do, so it probably exaggerates differences between layers. The slab's free faces can set its gap. The melt's height is fixed by an assumed volume for each oxide, which the added thickness mostly repeats.", "note": "This is one small glass. Its step scatters from glass to glass by 0.6 to 1.2 V, depending on the layer, so only the mean of many is a prediction. A state's shares are as our DFT code divides it among the atoms, and another division would give other shares.", "caution": "Some of these results are doubtful; see the notes after them.", "zero_of_the_shifts": "The blank only adds HfO₂ to HfO₂, which should shift nothing, yet its vacuum step lies 0.26 ± 0.05 V from that of the stack with no layer, for an unknown cause. So the zero of these shifts is unsure by about that much, and those from the blank were mostly more negative than the measured ones. This layer's mean shift is negative from the blank and positive from the stack with no layer, so the calculation doesn't show which way it moves a threshold.", "threshold_shift_of_all_cells_V": {"mean": -0.245, "standard_error": 0.073, "cells": 123, "mean_from_the_stack_with_no_layer": 0.01}, "r2SCAN": {"vacuum_step_hafnia_less_silica_eV": -0.863, "slab_gap_eV": 3.725, "highest_filled_state_shares": {"Si": 0.0, "O": 0.94, "Hf": 0.01, "Sn": 0.0, "Dy": 0.05}, "lowest_empty_state_shares": {"Si": 0.0, "O": 0.54, "Hf": 0.21, "Sn": 0.22, "Dy": 0.03}, "threshold_shift_V": -0.611, "largest_force_left_eV_per_angstrom": 0.102, "dopants": {"Dy": {"effective_coordination_number": 4.48, "oxygen_bond_angstrom": 2.216, "share_of_its_oxygens_on_Si": 0.35, "share_of_its_oxygens_on_Hf": 0.65}, "Sn": {"effective_coordination_number": 5.37, "oxygen_bond_angstrom": 2.073, "share_of_its_oxygens_on_Si": 0.0, "share_of_its_oxygens_on_Hf": 1.0}}, "Si_O_Si_bridges": 44, "oxygens_on_one_Si": 8, "O_O_bonds": 0}, "structure_from_the_learned_potentials": {"cell_angstrom": [10.5, 10.5, 29.0], "elements": "Si Si O O O O O Si O O Si O O O Si O O O Si O O Si Si O O O O Si O O O O Si O Si O Si O Si O O O O O Si O Si Si Si O O Si Si O O O O O O Si O O O O O Si O Si Si O Si O O O O Hf O Hf Hf Hf O O O O O O Hf Hf Hf O O O Hf Hf Hf O O O O O Hf O O O O Hf Hf O O Hf O Hf O O O Hf Hf O O O Hf Hf O O Hf O Hf Hf O Hf O Hf O O O O O O O O O O O O Sn O O Dy O Dy O O O O Sn O Dy O O O Dy Dy Dy O O", "tags": "000111010100000011001001000110110001111011011111100000000101101100010110222122122112112112122112112122221111222212121212121111222122111111112222111111111111111111111", "positions_angstrom": [[7.484, 8.54, 6.12], [7.099, 0.85, 6.108], [1.597, 6.34, 5.778], [5.373, 7.726, 13.552], [1.968, 4.488, 12.118], [8.456, 0.112, 11.397], [4.735, 9.194, 8.786], [1.547, 9.128, 11.418], [6.748, 2.186, 5.242], [1.45, 0.188, 11.723], [2.865, 2.581, 6.245], [6.34, 3.605, 7.353], [8.898, 7.745, 6.167], [1.711, 3.65, 5.808], [1.023, 4.974, 6.419], [5.766, 0.5, 7.008], [3.744, 6.318, 11.909], [7.936, 4.338, 12.105], [5.43, 6.338, 5.883], [4.28, 2.982, 5.605], [7.516, 2.501, 10.388], [6.027, 9.98, 8.259], [9.657, 0.68, 7.939], [10.079, 2.751, 11.487], [5.428, 6.012, 7.499], [2.886, 7.628, 7.734], [1.308, 4.886, 8.021], [2.759, 5.414, 11.037], [1.581, 6.262, 10.237], [9.919, 5.189, 6.227], [6.742, 0.228, 9.449], [10.201, 4.648, 13.396], [6.574, 5.019, 8.135], [10.076, 2.051, 8.733], [5.82, 3.424, 5.812], [1.614, 2.742, 10.009], [7.243, 0.979, 10.745], [3.647, 1.725, 12.859], [1.333, 4.595, 13.619], [6.456, 7.503, 5.454], [4.107, 1.9, 10.172], [10.06, 4.601, 9.728], [7.07, 8.876, 7.668], [4.427, 6.546, 15.704], [6.834, 3.854, 11.016], [6.534, 4.82, 9.753], [9.23, 3.536, 12.703], [4.683, 1.945, 11.698], [9.123, 9.29, 10.474], [3.097, 2.569, 7.844], [2.08, 8.963, 5.648], [1.762, 10.338, 6.479], [2.645, 7.499, 6.13], [8.332, 1.097, 7.128], [2.472, 10.2, 7.922], [7.482, 9.965, 5.308], [10.321, 6.966, 8.178], [2.557, 8.822, 10.152], [4.007, 6.961, 5.44], [0.536, 5.784, 9.115], [2.034, 8.306, 12.745], [2.395, 1.121, 5.724], [9.423, 9.996, 9.031], [3.492, 4.452, 9.915], [0.201, 0.15, 6.808], [9.241, 6.435, 7.057], [7.943, 5.784, 7.748], [0.044, 3.036, 9.937], [3.154, 8.936, 8.656], [10.496, 8.685, 11.055], [3.087, 2.941, 9.419], [5.884, 4.93, 5.156], [5.557, 4.325, 21.828], [5.559, 7.826, 21.821], [8.084, 0.832, 22.022], [3.266, 5.717, 17.23], [8.082, 7.83, 22.019], [4.3, 0.825, 23.405], [5.547, 0.972, 19.652], [9.55, 4.328, 23.417], [2.83, 7.822, 22.012], [5.502, 3.377, 11.818], [6.914, 4.348, 18.103], [0.31, 0.838, 21.824], [9.408, 4.704, 18.444], [1.347, 6.017, 20.163], [4.302, 4.323, 23.411], [7.908, 9.396, 18.345], [10.377, 0.357, 16.791], [5.59, 2.577, 23.785], [3.93, 0.435, 18.634], [0.306, 4.326, 21.834], [9.55, 7.828, 23.406], [3.453, 7.222, 13.744], [5.657, 4.355, 19.706], [3.151, 2.571, 23.84], [3.204, 1.1, 16.281], [7.056, 0.908, 18.322], [0.342, 9.58, 23.768], [6.594, 7.683, 18.089], [1.719, 9.576, 22.301], [0.308, 7.824, 21.823], [2.834, 0.828, 22.015], [3.152, 9.573, 23.826], [6.672, 6.116, 20.193], [0.554, 0.894, 19.804], [6.213, 7.869, 15.468], [4.38, 5.761, 18.969], [8.401, 6.083, 23.839], [9.554, 0.829, 23.408], [5.561, 0.836, 21.826], [1.714, 2.576, 22.314], [9.674, 2.513, 19.731], [5.59, 9.576, 23.773], [1.728, 2.566, 20.208], [6.966, 6.078, 22.31], [2.965, 2.409, 17.96], [8.082, 4.329, 22.031], [9.173, 7.685, 18.594], [3.152, 6.078, 23.836], [8.241, 2.729, 18.409], [6.969, 9.58, 22.309], [1.537, 6.726, 17.118], [6.387, 9.503, 20.01], [5.278, 7.639, 19.589], [6.85, 2.64, 20.179], [4.299, 7.823, 23.4], [1.714, 6.073, 22.313], [8.403, 9.579, 23.837], [0.561, 4.256, 19.609], [0.341, 6.08, 23.785], [6.966, 2.579, 22.316], [8.62, 9.731, 16.548], [4.44, 2.777, 19.346], [1.55, 9.689, 20.201], [9.627, 10.32, 18.875], [1.122, 1.49, 17.929], [1.941, 4.204, 18.177], [3.681, 8.152, 18.432], [0.216, 0.023, 14.872], [8.402, 2.578, 23.844], [5.59, 6.077, 23.777], [0.342, 2.575, 23.787], [2.831, 4.324, 22.028], [8.048, 6.122, 17.912], [9.066, 2.245, 13.654], [5.951, 0.788, 11.779], [7.803, 0.867, 14.988], [5.426, 9.404, 16.412], [4.12, 2.485, 14.894], [2.893, 8.66, 15.219], [1.749, 3.214, 14.34], [1.85, 5.971, 14.357], [3.822, 3.792, 16.663], [3.496, 9.662, 16.991], [9.028, 1.942, 16.746], [0.911, 8.026, 15.451], [1.264, 9.355, 17.226], [7.322, 9.238, 14.208], [7.929, 8.255, 10.727], [6.604, 8.945, 12.283], [0.911, 7.899, 19.085], [0.874, 1.404, 13.294], [6.101, 1.944, 14.925], [7.716, 6.625, 16.013]]}, "structure_after_r2SCAN": {"cell_angstrom": [10.5, 10.5, 29.0], "elements": "Si Si O O O O O Si O O Si O O O Si O O O Si O O Si Si O O O O Si O O O O Si O Si O Si O Si O O O O O Si O Si Si Si O O Si Si O O O O O O Si O O O O O Si O Si Si O Si O O O O Hf O Hf Hf Hf O O O O O O Hf Hf Hf O O O Hf Hf Hf O O O O O Hf O O O O Hf Hf O O Hf O Hf O O O Hf Hf O O O Hf Hf O O Hf O Hf Hf O Hf O Hf O O O O O O O O O O O O Sn O O Dy O Dy O O O O Sn O Dy O O O Dy Dy Dy O O", "tags": "000111010100000011001001000110110001111011011111100000000101101100010110222122122112112112122112112122221111222212121212121111222122111111112222111111111111111111111", "positions_angstrom": [[7.484, 8.54, 6.12], [7.099, 0.85, 6.108], [1.597, 6.34, 5.778], [5.421, 7.819, 13.351], [2.06, 4.521, 12.093], [8.466, 0.158, 11.309], [4.735, 9.194, 8.786], [1.507, 9.126, 11.35], [6.748, 2.186, 5.242], [1.475, 0.201, 11.518], [2.865, 2.581, 6.245], [6.34, 3.605, 7.353], [8.898, 7.745, 6.167], [1.711, 3.65, 5.808], [1.023, 4.974, 6.419], [5.766, 0.5, 7.008], [3.756, 6.433, 11.803], [7.96, 4.45, 12.037], [5.43, 6.338, 5.883], [4.28, 2.982, 5.605], [7.512, 2.572, 10.355], [6.027, 9.98, 8.259], [9.657, 0.68, 7.939], [10.107, 2.823, 11.448], [5.428, 6.012, 7.499], [2.886, 7.628, 7.734], [1.308, 4.886, 8.021], [2.784, 5.473, 10.986], [1.554, 6.269, 10.226], [9.919, 5.189, 6.227], [6.706, 0.244, 9.46], [10.246, 4.81, 13.264], [6.574, 5.019, 8.135], [10.076, 2.051, 8.733], [5.82, 3.424, 5.812], [1.629, 2.781, 9.998], [7.252, 1.05, 10.709], [3.55, 1.833, 12.725], [1.362, 4.722, 13.567], [6.456, 7.503, 5.454], [4.155, 1.964, 10.112], [10.033, 4.611, 9.677], [7.07, 8.876, 7.668], [4.453, 6.858, 15.504], [6.836, 3.925, 11.004], [6.509, 4.872, 9.743], [9.259, 3.666, 12.647], [4.685, 2.024, 11.648], [9.105, 9.306, 10.424], [3.097, 2.569, 7.844], [2.08, 8.963, 5.648], [1.762, 10.338, 6.479], [2.645, 7.499, 6.13], [8.332, 1.097, 7.128], [2.472, 10.2, 7.922], [7.482, 9.965, 5.308], [10.321, 6.966, 8.178], [2.567, 8.761, 10.141], [4.007, 6.961, 5.44], [0.524, 5.79, 9.105], [1.884, 8.332, 12.724], [2.395, 1.121, 5.724], [9.416, 9.981, 8.98], [3.502, 4.507, 9.857], [0.201, 0.15, 6.808], [9.241, 6.435, 7.057], [7.943, 5.784, 7.748], [0.057, 3.068, 9.896], [3.154, 8.936, 8.656], [10.467, 8.681, 10.992], [3.101, 2.989, 9.398], [5.884, 4.93, 5.156], [5.545, 4.745, 21.386], [5.548, 8.245, 21.38], [8.073, 1.252, 21.58], [3.146, 6.096, 16.944], [8.07, 8.25, 21.577], [4.289, 1.245, 22.964], [5.549, 1.379, 19.236], [9.539, 4.748, 22.976], [2.819, 8.242, 21.571], [5.494, 3.46, 11.8], [6.892, 4.737, 17.665], [0.298, 1.258, 21.382], [9.39, 5.086, 18.034], [1.332, 6.427, 19.723], [4.29, 4.743, 22.969], [7.898, 9.784, 17.967], [10.367, 0.714, 16.39], [5.579, 2.997, 23.343], [3.912, 0.832, 18.278], [0.294, 4.745, 21.392], [9.539, 8.248, 22.964], [3.516, 7.357, 13.646], [5.635, 4.751, 19.265], [3.139, 2.991, 23.398], [3.265, 1.498, 15.938], [7.048, 1.298, 17.897], [0.33, 10.0, 23.326], [6.561, 8.059, 17.618], [1.707, 9.996, 21.859], [0.297, 8.244, 21.382], [2.823, 1.248, 21.573], [3.14, 9.993, 23.384], [6.701, 6.515, 19.734], [0.545, 1.291, 19.367], [6.253, 8.189, 15.244], [4.326, 6.169, 18.65], [8.389, 6.503, 23.397], [9.542, 1.249, 22.967], [5.55, 1.255, 21.384], [1.703, 2.995, 21.872], [9.662, 2.902, 19.304], [5.578, 9.996, 23.331], [1.722, 2.976, 19.759], [6.955, 6.498, 21.869], [2.946, 2.792, 17.614], [8.07, 4.748, 21.589], [9.112, 8.062, 18.29], [3.14, 6.498, 23.395], [8.228, 3.122, 17.991], [6.958, 10.0, 21.868], [1.48, 7.174, 16.784], [6.387, 9.894, 19.581], [5.264, 8.037, 19.172], [6.857, 3.053, 19.742], [4.288, 8.243, 22.959], [1.702, 6.492, 21.871], [8.392, 9.999, 23.395], [0.522, 4.666, 19.2], [0.329, 6.5, 23.343], [6.955, 2.999, 21.874], [8.631, 10.039, 16.173], [4.43, 3.163, 18.992], [1.553, 10.11, 19.782], [9.633, 10.671, 18.475], [1.106, 1.871, 17.498], [1.871, 4.59, 17.746], [3.703, 8.566, 18.045], [0.328, 0.205, 14.519], [8.391, 2.998, 23.403], [5.578, 6.497, 23.336], [0.331, 2.995, 23.346], [2.819, 4.744, 21.586], [8.038, 6.503, 17.559], [9.054, 2.384, 13.566], [5.958, 0.896, 11.755], [7.645, 1.107, 14.739], [5.513, 9.854, 16.067], [4.126, 2.953, 14.613], [3.021, 9.0, 14.903], [1.703, 3.344, 14.306], [1.998, 6.039, 14.294], [3.854, 4.188, 16.401], [3.557, 10.069, 16.622], [9.005, 2.264, 16.373], [0.957, 8.49, 15.041], [1.294, 9.764, 16.854], [7.26, 9.488, 13.908], [7.913, 8.273, 10.614], [6.505, 9.038, 12.034], [0.846, 8.33, 18.692], [1.068, 1.582, 13.023], [6.069, 2.354, 14.608], [7.799, 6.961, 15.651]]}, "notes_on_the_results": {"known_limit": "Where our DFT code holds a lanthanide's 4f shell in the core, it uses pslibrary's PAW files with an added f projector. That projector was set by agreement with VASP, so a repeat in VASP isn't wholly independent. "}, "run_times": ["melt and quench of 2 cells with the learned potential PET-MAD, 64 runs (165 atoms): 2,145 to 5,283 s each on 4 vCPUs (AMD EPYC, Intel Xeon).", "r²SCAN relaxation in our DFT code, 126 runs (165 atoms): 118 to 1,327 s each on 16 vCPUs (AMD EPYC, Intel Xeon).", "HSE06 single point in our DFT code, 4 runs (165 atoms): 868 to 1,175 s each on 16 vCPUs (AMD EPYC, Intel Xeon)."]}